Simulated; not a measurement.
{"formula": "Ta3RhPt2", "space_group": "P4/mmm", "property": "optical response and colour of a metal", "method": {"name": "r²SCAN", "program": "dft", "known_error": "In our tests on 21 metals, its reflectance near 633 nm missed the measured one by 4 percentage points in the median, but by 19 to 28 in copper, TiN and AuAl₂, and in an earlier test by 38 in VN."}, "notes": ["The spectrum is that of independent particles, without local fields or spin–orbit coupling. The free electrons' damping isn't calculated, but taken as 0.1 eV. The transitions between bands are smeared by 0.1 eV, and their lifetimes, which would smooth peaks and dips, are left out.", "A reflectance is a flat surface's at normal incidence, and the colour is that of its mirror reflection in daylight. They and ε are means over polarisations. The film is free-standing and has that mean ε, and the sunlight is AM1.5G. The sphere is far smaller than the wavelength, and a value for a range is a mean over photon energy.", "The lowest plasmon is taken as the first energy at which ε₁ rises through zero with an ε₂ under 2, or under 5 if that zero is sharp. The strongest peak of energy loss can lie far higher. Over 8 eV ε₁ often grazes zero, so the plasmon can be many eV wide, and another zero could have counted. Its energy hasn't been tested against measurement."], "structure": {"cell": {"a": 2.814, "c": 12.086}, "sites": [["Ta", "1a", 0, 0, 0], ["Ta", "2g", 0, 0, 0.34], ["Rh", "1d", 0.5, 0.5, 0.5], ["Pt", "2h", 0.5, 0.5, 0.1684]], "relaxed_in": "r²SCAN", "starting_structure": "a calculated one from the Alexandria database"}, "values": {"unscreened_plasma_energy_of_free_electrons_eV": 6.18, "least_unscreened_plasma_energy_over_polarisations_eV": 5.16, "polarisation_of_plasmon_and_onset": "across c", "lowest_plasmon_eV": 14.4, "interband_onset_eV": null, "reflectance_percent": {"450 nm": 57, "550 nm": 60, "633 nm": 60, "650 nm": 60}, "permittivity_at_633_nm": {"ε1": -2.3, "ε2": 32}, "interband_ε2": {"0.5 eV": 54, "0.75 eV": 33, "1 eV": 28, "1.25 eV": 28, "1.5 eV": 27, "2 eV": 30, "3 eV": 13, "5 eV": 13}, "plasmonic_quality_−ε1/ε2_at_633_nm": 0.07, "colour_CIELAB": {"L*": 82, "a*": -1, "b*": 2, "C*": 3}, "sunlight_absorbed_by_an_opaque_piece_percent": 37, "daylight_through_a_10_nm_film_percent": 15, "width_of_hyperbolic_range_eV": 0.0, "absorption_of_a_small_sphere_in_water_um2_per_um3": {"400 to 700 nm": 13, "700 to 1350 nm": 4.9}, "mean_interband_ε2_from_800_to_2500_nm": 31}, "ground_state": {"method": "r²SCAN", "program": "dft", "energy_above_hull_meV_per_atom": 25, "magnetic_order": "none"}, "notes_on_the_results": {"notes": ["The free electrons' plasma energy is 6.18 eV (6.6 across c and 5.2 along c). The plasmon is given for light polarised across c, where the crystal conducts best. That polarisation's ε₁ first rises through zero at 1.31 eV, but with an ε₂ of 35 that is too damped to count as a plasmon. The lowest zero that is sharp, or has little loss, is the plasmon at 14.40 eV.", "For light polarised across c, the ε₂ of the transitions between bands is already over 1 at 0.3 eV, the lowest energy that is looked at, so no onset is given. A clear window, in which it stays under 1 just above the plasmon, is looked for only where the plasmon lies under 5 eV.", "At 633 nm, by axis, ε is −3.8 + 40i across c and 0.54 + 15i along c. Depending on the polarisation, it reflects 66% across c and 48% along c, a contrast of 17 points by the unrounded values.", "The absorption of a small sphere of it in water has no strong, clear peak between 0.5 and 5 eV, but rises to 38 μm² per μm³ by 5 eV. The sphere's plasmon needs ε₁ near −3.5 and a small ε₂.", "From 3.69 eV to 5.88 eV, ε₁ is negative for one polarisation and positive for another, and that is the widest of several such stretches. But to count as hyperbolic it has to be larger in size than ε₂ in both, and no such range is 0.05 eV wide. Within that stretch it comes nearest at 5.19 eV, where ε is −3.9 + 12i across c and 4.8 + 14i along c."]}, "run_times": {"this_property": ["r²SCAN single point with independent-particle optics (6 atoms, 676 k-points, 338-point k-mesh for the optics, 108 bands, k·p interpolation between the k-points): 72 s on 4 vCPUs (AMD EPYC)."]}}